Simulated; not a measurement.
{"series": "Ions by the loss of NMe3 from GaHₙ(NMe3), in the gas", "what_changes": "the number of H ligands, n", "about": "These values are gathered from the members' own records, and the series may have further members that aren't given here. A pair of members is compared in the methods that have both. The methods disagree on it if two put it in opposite orders, each by more than any stated margin, and it's otherwise too close to tell if one is within that margin. Signs are counted likewise. A percentage is null where the mean size is within the margin. Agreement between methods doesn't show that they're right.", "quantities": [{"quantity": "the threshold at 0 K of dissociative ionisation, in eV", "methods_and_checks": ["A threshold is the least energy that an electron has to bring for the parts at rest, with no barrier or resonance calculated, and a negative one means that the step gives out energy. Single points in PySCF, in a triple-zeta basis with diffuse functions (quadruple zeta for CCSD(T)), on ωB97X-D3(BJ) structures, with a shared spin–orbit shift and, unless the value is vertical, zero-point energy. A member may never have been made. Each ion has the lowest form that any start reached. Other isomers weren't searched for, and may lie lower. The check that follows covers only the members that are marked as within it. On 16 measured thresholds of dissociative ionisation (of halomethanes, three hydrides and three carbonyls), ωB97M-V is off by a mean of 0.25 eV (2.1%), which passes the limit of 3% that was set beforehand, as do its trends."], "members": [{"member": "e⁻ + Ga(NMe3) → Ga⁺ + NMe3 + 2 e⁻", "ωB97M-V": 6.35, "PBE0-D3(BJ)": 6.59, "r²SCAN-D4": 6.74, "B2GP-PLYP-D3(BJ)": 6.51, "CCSD(T)": 6.48}, {"member": "e⁻ + GaH(NMe3) → GaH⁺ + NMe3 + 2 e⁻", "ωB97M-V": 9.02, "PBE0-D3(BJ)": 8.97, "r²SCAN-D4": 9.01, "B2GP-PLYP-D3(BJ)": 9.01, "CCSD(T)": 9.11}, {"member": "e⁻ + GaH2(NMe3) → GaH2⁺ + NMe3 + 2 e⁻", "ωB97M-V": 7.85, "PBE0-D3(BJ)": 7.95, "r²SCAN-D4": 8.14, "B2GP-PLYP-D3(BJ)": 7.93, "CCSD(T)": 8.01}, {"member": "e⁻ + GaH3(NMe3) → GaH3⁺ (as loosely held pieces) + NMe3 + 2 e⁻", "note": "GaH3⁺ has 1 stretched or broken Ga–H bond (2.17 Å). Without the long bond, its pieces are GaH2 (Hirshfeld charge +0.82) and H (Hirshfeld charge +0.18). So this value isn't comparable with an intact ion's.", "ωB97M-V": 11.3, "PBE0-D3(BJ)": 11.14, "r²SCAN-D4": 11.27, "B2GP-PLYP-D3(BJ)": 11.27, "CCSD(T)": 11.44}], "agreement": {"margin": 0.05, "all methods": {"on_each_member's_sign": {"agree": 4, "disagree": 0}, "on_each_pair's_order": {"agree": 6, "disagree": 0}}, "PBE0-D3(BJ) against ωB97M-V": {"on_each_member's_sign": {"agree": 4, "disagree": 0}, "on_each_pair's_order": {"agree": 6, "disagree": 0}, "mean_difference": 0.0325, "mean_absolute_difference_as_percent_of_the_mean_size": 1.6, "mean_absolute_difference_in_changes_between_members_as_percent_of_their_mean_size": 8.4}, "r²SCAN-D4 against ωB97M-V": {"on_each_member's_sign": {"agree": 4, "disagree": 0}, "on_each_pair's_order": {"agree": 6, "disagree": 0}, "mean_difference": 0.16, "mean_absolute_difference_as_percent_of_the_mean_size": 2.1, "mean_absolute_difference_in_changes_between_members_as_percent_of_their_mean_size": 9.7}, "B2GP-PLYP-D3(BJ) against ωB97M-V": {"on_each_member's_sign": {"agree": 4, "disagree": 0}, "on_each_pair's_order": {"agree": 6, "disagree": 0}, "mean_difference": 0.05, "mean_absolute_difference_as_percent_of_the_mean_size": 0.8, "mean_absolute_difference_in_changes_between_members_as_percent_of_their_mean_size": 4.1}, "CCSD(T) against ωB97M-V": {"on_each_member's_sign": {"agree": 4, "disagree": 0}, "on_each_pair's_order": {"agree": 6, "disagree": 0}, "mean_difference": 0.13, "mean_absolute_difference_as_percent_of_the_mean_size": 1.5, "mean_absolute_difference_in_changes_between_members_as_percent_of_their_mean_size": 1.4}}}, {"quantity": "the threshold at 0 K of dissociative attachment, with the electron on what remains, in eV", "methods_and_checks": ["A threshold is the least energy that an electron has to bring for the parts at rest, with no barrier or resonance calculated, and a negative one means that the step gives out energy. Single points in PySCF, in a triple-zeta basis with diffuse functions (quadruple zeta for CCSD(T)), on ωB97X-D3(BJ) structures, with a shared spin–orbit shift and, unless the value is vertical, zero-point energy. A member may never have been made. Each ion has the lowest form that any start reached. Other isomers weren't searched for, and may lie lower. Thresholds of attachment aren't checked against measurements."], "members": [{"member": "e⁻ + Ga(NMe3) → Ga⁻ + NMe3", "note": "One determinant may give only part of the spin–orbit lowering of the free Ga⁻, so thresholds that produce it may be too high.", "ωB97M-V": 0.26, "PBE0-D3(BJ)": 0.22, "r²SCAN-D4": 0.16, "B2GP-PLYP-D3(BJ)": 0.39, "CCSD(T)": 0.25}, {"member": "e⁻ + GaH(NMe3) → GaH⁻ + NMe3", "ωB97M-V": 0.52, "PBE0-D3(BJ)": 0.41, "r²SCAN-D4": 0.36, "B2GP-PLYP-D3(BJ)": 0.59, "CCSD(T)": 0.51}, {"member": "e⁻ + GaH2(NMe3) → GaH2⁻ + NMe3", "ωB97M-V": -0.29, "PBE0-D3(BJ)": -0.21, "r²SCAN-D4": -0.12, "B2GP-PLYP-D3(BJ)": -0.09, "CCSD(T)": -0.18}, {"member": "e⁻ + GaH3(NMe3) → GaH3⁻ + NMe3", "ωB97M-V": 0.81, "PBE0-D3(BJ)": 0.69, "r²SCAN-D4": 0.66, "B2GP-PLYP-D3(BJ)": 0.92, "CCSD(T)": 0.86}], "agreement": {"margin": 0.05, "all methods": {"on_each_member's_sign": {"agree": 4, "disagree": 0}, "on_each_pair's_order": {"agree": 6, "disagree": 0}}, "PBE0-D3(BJ) against ωB97M-V": {"on_each_member's_sign": {"agree": 4, "disagree": 0}, "on_each_pair's_order": {"agree": 6, "disagree": 0}, "mean_difference": -0.0475, "mean_absolute_difference_as_percent_of_the_mean_size": 18.6, "mean_absolute_difference_in_changes_between_members_as_percent_of_their_mean_size": 18.8}, "r²SCAN-D4 against ωB97M-V": {"on_each_member's_sign": {"agree": 4, "disagree": 0}, "on_each_pair's_order": {"agree": 6, "disagree": 0}, "mean_difference": -0.06, "mean_absolute_difference_as_percent_of_the_mean_size": 30.9, "mean_absolute_difference_in_changes_between_members_as_percent_of_their_mean_size": 29.2}, "B2GP-PLYP-D3(BJ) against ωB97M-V": {"on_each_member's_sign": {"agree": 4, "disagree": 0}, "on_each_pair's_order": {"agree": 6, "disagree": 0}, "mean_difference": 0.127, "mean_absolute_difference_as_percent_of_the_mean_size": 27.1, "mean_absolute_difference_in_changes_between_members_as_percent_of_their_mean_size": 11.5}, "CCSD(T) against ωB97M-V": {"on_each_member's_sign": {"agree": 4, "disagree": 0}, "on_each_pair's_order": {"agree": 6, "disagree": 0}, "mean_difference": 0.035, "mean_absolute_difference_as_percent_of_the_mean_size": 9.6, "mean_absolute_difference_in_changes_between_members_as_percent_of_their_mean_size": 11.8}}}]}